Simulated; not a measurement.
{"material": "amorphous SiO₂/largely crystalline HfO₂ with an oxide layer of 50% Be and 50% In", "family": "dipole layers between amorphous silica and largely crystalline hafnia", "design": {"dopant": "Be", "codopant": "In", "share": 50}, "added_cations_1e14_per_cm2": {"Be": 3.63, "In": 3.63}, "method": "Learned potentials made this structure. NEP89 quenched the two films, and PET-MAD relaxed them, and then, with every mass set to 25 u, melted the middle of the stack at 5000 K, held it at 3200 K for 4.5 ps, cooled it to 1400 K in 9 ps and then to 100 K, and relaxed it. r²SCAN at 500 eV (PAW, Γ point, dipole correction) then relaxed it for up to 12 steps, towards 0.12 eV/Å. Atoms tagged 0 stayed where the potentials put them, and those tagged 2 moved as one body. The undoped stacks' and crystalline oxides' values were calculated beforehand in the DFT code, with the same PAW files. A threshold shift is the vacuum step of a blank, which is the same stack with a layer of HfO₂, less this stack's.", "check_against_measurements": "This method missed its check: for six elements, differences between mean shifts were 0.32 V off, where 0.25 was allowed and predicting no change gives 0.44. That supports a large change's direction, and not its size. The other quantities are unchecked. No measured shift was compared for Be. No measured shift was compared for In.", "limits": "There is no silicon channel, gate metal or fixed charge, and the layer was put at the interface by hand. The potentials have no explicit long-range electrostatics. PET-MAD's energies favour large dipoles more than r²SCAN's do, so it probably exaggerates differences between layers. The slab's free faces can set its gap. The melt's height is fixed by an assumed volume for each oxide, which the added thickness mostly repeats.", "note": "This is one small glass. Its step scatters from glass to glass by 0.6 to 1.2 V, depending on the layer, so only the mean of many is a prediction. A state's shares are as the DFT code divides it among the atoms, and another division would give other shares.", "zero_of_the_shifts": "The blank only adds HfO₂ to HfO₂, which should shift nothing, yet its vacuum step lies 0.26 ± 0.05 V from that of the stack with no layer, for an unknown cause. So the zero of these shifts is unsure by about that much, and those from the blank were mostly more negative than the measured ones. This layer's mean shift is negative from the blank and positive from the stack with no layer, so the calculation doesn't show which way it moves a threshold.", "threshold_shift_of_all_cells_V": {"mean": -0.078, "standard_error": 0.077, "cells": 125, "mean_from_the_stack_with_no_layer": 0.182}, "left_out_of_the_mean_because": "the gap was under 0.2 eV", "r2SCAN": {"vacuum_step_hafnia_less_silica_eV": -2.723, "slab_gap_eV": 0.13, "highest_filled_state_shares": {"Si": 0.06, "O": 0.93, "Hf": 0.0, "Be": 0.0, "In": 0.01}, "lowest_empty_state_shares": {"Si": 0.03, "O": 0.54, "Hf": 0.05, "Be": 0.01, "In": 0.37}, "threshold_shift_V": 0.701, "largest_force_left_eV_per_angstrom": 0.24, "dopants": {"Be": {"effective_coordination_number": 3.65, "oxygen_bond_angstrom": 1.633, "share_of_its_oxygens_on_Si": 0.53, "share_of_its_oxygens_on_Hf": 0.53}, "In": {"effective_coordination_number": 4.79, "oxygen_bond_angstrom": 2.128, "share_of_its_oxygens_on_Si": 0.53, "share_of_its_oxygens_on_Hf": 0.53}}, "Si_O_Si_bridges": 41, "oxygens_on_one_Si": 14, "O_O_bonds": 0}, "structure_from_the_learned_potentials": {"cell_angstrom": [10.5, 10.5, 28.0], "elements": "Si O O Si O O Si O O O O O O O O O O O Si Si O Si O O O O Si Si O O Si O O Si Si O Si O Si Si O O O O Si Si O O O O O O O Si Si O O O Si Si Si O O Si O O O Si O O O Si O Hf Hf O Hf O O O Hf O O Hf O O O O O O Hf Hf Hf O O O O Hf O Hf Hf O O Hf Hf O O Hf O Hf Hf O Hf O Hf O Hf O O O O O Hf O O Hf O O O Hf O O O O O O O O O O O Hf O Hf O O O O O O O O Be Be In O In Be In O Be In", "tags": "110110010111001001101111011001000100010100000111100100100011011010001010111222122112212221121211222211121221122221121111221122121121211221221112111111111111111111", "positions_angstrom": [[4.484, 7.689, 14.064], [3.569, 6.698, 9.812], [6.627, 9.704, 5.394], [10.379, 0.908, 11.415], [4.158, 7.846, 12.471], [6.718, 4.893, 7.588], [4.509, 2.993, 8.301], [5.92, 2.853, 9.067], [7.6, 8.615, 7.686], [6.609, 0.426, 14.911], [7.942, 6.213, 11.894], [7.418, 9.526, 10.435], [5.556, 5.339, 5.25], [1.045, 4.351, 5.911], [4.132, 9.793, 9.851], [8.348, 3.036, 8.251], [1.243, 9.675, 5.525], [7.136, 4.646, 10.24], [1.205, 6.099, 11.051], [0.204, 8.68, 6.301], [3.259, 7.266, 15.139], [7.655, 10.136, 11.911], [6.191, 0.137, 12.406], [1.104, 7.502, 10.192], [4.457, 6.346, 7.37], [0.21, 10.026, 10.5], [3.875, 6.652, 11.408], [7.862, 9.688, 6.47], [9.864, 2.401, 6.214], [9.556, 4.55, 9.903], [4.021, 10.445, 8.41], [7.293, 3.114, 5.803], [2.915, 6.08, 5.277], [0.356, 3.621, 9.7], [3.371, 5.82, 8.433], [4.822, 3.277, 6.721], [7.117, 3.914, 8.831], [0.61, 1.152, 12.874], [1.555, 5.878, 6.167], [6.665, 6.026, 10.89], [3.652, 4.265, 8.85], [3.831, 10.454, 5.29], [1.917, 5.953, 7.748], [3.85, 1.557, 8.5], [6.113, 4.17, 6.249], [5.412, 0.13, 13.82], [6.647, 7.175, 9.751], [10.335, 6.014, 11.923], [8.763, 0.813, 11.766], [1.891, 1.73, 6.143], [5.171, 9.845, 7.429], [1.468, 4.687, 10.294], [8.015, 0.734, 6.959], [0.844, 2.901, 6.647], [8.271, 4.948, 15.585], [9.223, 9.119, 5.793], [2.683, 10.059, 7.575], [0.941, 3.118, 8.261], [0.148, 8.664, 9.534], [7.658, 8.368, 9.306], [2.395, 0.167, 6.088], [2.482, 6.094, 12.087], [5.23, 5.762, 11.557], [8.362, 2.306, 6.78], [4.82, 9.245, 14.387], [4.749, 7.971, 5.371], [0.517, 7.113, 5.909], [4.431, 6.442, 5.756], [9.188, 7.931, 9.67], [0.293, 8.938, 7.908], [0.191, 2.23, 10.54], [5.069, 9.499, 5.83], [0.481, 7.12, 14.3], [6.743, 2.083, 18.724], [9.345, 0.319, 17.185], [3.734, 9.118, 20.93], [4.852, 7.369, 21.219], [6.216, 0.366, 22.691], [0.375, 6.056, 16.744], [3.733, 5.623, 20.931], [4.849, 0.368, 21.216], [0.057, 9.099, 17.172], [5.185, 7.33, 19.074], [7.515, 9.112, 22.32], [3.734, 2.12, 20.929], [7.718, 0.188, 18.517], [8.984, 5.615, 20.931], [6.261, 2.112, 20.733], [8.659, 0.362, 22.742], [8.384, 5.117, 17.238], [9.308, 7.458, 17.031], [2.266, 9.116, 22.324], [1.246, 5.636, 18.586], [3.41, 3.87, 22.743], [4.204, 4.284, 15.328], [5.174, 3.898, 19.043], [8.659, 3.861, 22.74], [4.849, 3.871, 21.217], [8.664, 7.364, 22.748], [7.512, 2.112, 22.317], [3.908, 7.429, 17.36], [8.32, 9.149, 16.207], [2.825, 9.205, 17.147], [2.264, 2.119, 22.319], [1.673, 5.913, 15.137], [0.968, 3.869, 22.693], [8.986, 9.112, 20.93], [1.38, 9.15, 18.659], [5.37, 5.688, 17.066], [10.103, 7.364, 21.222], [10.099, 3.864, 21.217], [1.015, 9.107, 20.74], [7.514, 5.613, 22.32], [10.424, 0.426, 19.038], [6.54, 9.053, 18.65], [3.416, 7.371, 22.75], [4.005, 0.35, 17.463], [0.41, 1.659, 16.731], [5.275, 9.122, 17.155], [5.201, 0.404, 19.089], [6.262, 9.11, 20.736], [6.222, 7.364, 22.693], [4.0, 3.918, 17.386], [2.452, 7.366, 18.823], [6.218, 3.867, 22.691], [2.264, 5.619, 22.323], [10.358, 7.273, 19.001], [1.011, 2.112, 20.735], [10.34, 3.854, 18.889], [1.259, 2.116, 18.506], [6.262, 5.614, 20.735], [2.495, 0.488, 18.827], [1.012, 5.613, 20.737], [2.393, 3.812, 18.701], [7.659, 3.878, 19.194], [3.41, 0.37, 22.741], [8.983, 2.111, 20.927], [2.775, 5.626, 17.08], [0.972, 7.363, 22.698], [0.968, 0.368, 22.692], [9.141, 3.738, 14.973], [6.645, 5.58, 18.659], [7.705, 7.408, 18.344], [10.1, 0.363, 21.218], [4.307, 1.279, 13.881], [1.482, 3.824, 14.584], [5.583, 6.597, 14.443], [8.518, 6.497, 15.184], [8.967, 0.859, 15.157], [3.061, 2.1, 16.777], [8.205, 9.193, 13.237], [5.601, 2.135, 17.05], [8.884, 3.78, 18.179], [9.164, 5.435, 11.064], [7.269, 2.287, 15.54], [6.785, 4.342, 15.239], [3.177, 2.696, 14.596], [8.042, 10.009, 14.84], [9.184, 7.277, 13.287], [8.381, 2.349, 17.423], [5.462, 5.296, 15.293], [0.016, 2.198, 14.573]]}, "structure_after_r2SCAN": {"cell_angstrom": [10.5, 10.5, 28.0], "elements": "Si O O Si O O Si O O O O O O O O O O O Si Si O Si O O O O Si Si O O Si O O Si Si O Si O Si Si O O O O Si Si O O O O O O O Si Si O O O Si Si Si O O Si O O O Si O O O Si O Hf Hf O Hf O O O Hf O O Hf O O O O O O Hf Hf Hf O O O O Hf O Hf Hf O O Hf Hf O O Hf O Hf Hf O Hf O Hf O Hf O O O O O Hf O O Hf O O O Hf O O O O O O O O O O O Hf O Hf O O O O O O O O Be Be In O In Be In O Be In", "tags": "110110010111001001101111011001000100010100000111100100100011011010001010111222122112212221121211222211121221122221121111221122121121211221221112111111111111111111", "positions_angstrom": [[4.524, 8.467, 13.501], [3.575, 6.73, 9.744], [6.627, 9.704, 5.394], [10.653, 1.012, 11.306], [4.237, 8.246, 11.941], [6.718, 4.893, 7.588], [4.509, 2.993, 8.301], [5.906, 2.899, 9.119], [7.6, 8.615, 7.686], [6.508, 1.034, 14.304], [8.072, 6.265, 11.847], [7.512, 9.922, 10.063], [5.556, 5.339, 5.25], [1.045, 4.351, 5.911], [4.136, 9.823, 9.828], [8.348, 3.036, 8.251], [1.243, 9.675, 5.525], [7.201, 4.784, 10.157], [1.314, 6.23, 10.98], [0.204, 8.68, 6.301], [3.271, 7.985, 14.475], [7.771, 10.685, 11.449], [6.364, 0.887, 11.78], [1.176, 7.597, 10.126], [4.457, 6.346, 7.37], [0.375, 10.092, 10.471], [3.996, 6.838, 11.267], [7.862, 9.688, 6.47], [9.864, 2.401, 6.214], [9.658, 4.274, 10.22], [4.021, 10.445, 8.41], [7.293, 3.114, 5.803], [2.915, 6.08, 5.277], [0.564, 3.628, 9.753], [3.371, 5.82, 8.433], [4.822, 3.277, 6.721], [7.117, 3.914, 8.831], [0.684, 1.155, 12.836], [1.555, 5.878, 6.167], [6.768, 6.137, 10.875], [3.652, 4.265, 8.85], [3.831, 10.454, 5.29], [1.917, 5.953, 7.748], [3.85, 1.557, 8.5], [6.113, 4.17, 6.249], [5.412, 0.891, 13.074], [6.711, 7.399, 9.877], [10.482, 6.116, 11.885], [9.008, 1.22, 11.298], [1.891, 1.73, 6.143], [5.171, 9.845, 7.429], [1.592, 4.839, 10.224], [8.015, 0.734, 6.959], [0.844, 2.901, 6.647], [8.305, 5.572, 14.793], [9.223, 9.119, 5.793], [2.683, 10.059, 7.575], [0.941, 3.118, 8.261], [0.226, 8.762, 9.517], [7.699, 8.535, 9.288], [2.395, 0.167, 6.088], [2.592, 6.323, 12.068], [5.307, 5.914, 11.548], [8.362, 2.306, 6.78], [4.608, 10.085, 13.57], [4.749, 7.971, 5.371], [0.517, 7.113, 5.909], [4.431, 6.442, 5.756], [9.221, 8.124, 9.84], [0.293, 8.938, 7.908], [0.848, 2.269, 10.583], [5.069, 9.499, 5.83], [0.587, 7.973, 13.645], [6.771, 2.759, 17.902], [9.324, 0.962, 16.506], [3.828, 9.754, 20.093], [4.946, 8.005, 20.382], [6.311, 1.002, 21.854], [0.415, 6.649, 15.953], [3.827, 6.259, 20.093], [4.944, 1.004, 20.379], [0.052, 9.737, 16.348], [5.281, 7.994, 18.243], [7.609, 9.748, 21.482], [3.828, 2.756, 20.091], [7.763, 0.886, 17.869], [9.079, 6.251, 20.094], [6.355, 2.748, 19.896], [8.753, 0.998, 21.904], [8.422, 5.688, 16.45], [9.381, 8.055, 16.306], [2.361, 9.752, 21.486], [1.326, 6.25, 17.746], [3.504, 4.506, 21.906], [4.207, 5.06, 14.492], [5.232, 4.514, 18.235], [8.753, 4.496, 21.903], [4.943, 4.507, 20.379], [8.758, 8.0, 21.91], [7.606, 2.747, 21.48], [3.956, 8.055, 16.588], [8.119, 9.794, 15.764], [2.855, 9.837, 16.357], [2.358, 2.754, 21.481], [1.74, 6.588, 14.297], [1.062, 4.505, 21.855], [9.08, 9.748, 20.093], [1.423, 9.792, 17.812], [5.415, 6.275, 16.313], [10.197, 8.0, 20.385], [10.193, 4.499, 20.38], [1.109, 9.743, 19.902], [7.608, 6.249, 21.482], [10.507, 1.036, 18.257], [6.66, 9.68, 17.698], [3.51, 8.007, 21.912], [4.038, 0.977, 16.609], [0.428, 2.26, 16.024], [5.29, 9.749, 16.304], [5.247, 1.061, 18.216], [6.357, 9.746, 19.898], [6.316, 8.0, 21.856], [4.071, 4.545, 16.54], [2.5, 7.999, 18.025], [6.312, 4.503, 21.854], [2.358, 6.255, 21.485], [10.436, 7.909, 18.186], [1.105, 2.748, 19.898], [10.406, 4.481, 18.084], [1.354, 2.758, 17.717], [6.356, 6.25, 19.897], [2.562, 1.127, 18.003], [1.106, 6.248, 19.9], [2.479, 4.44, 17.878], [7.738, 4.509, 18.441], [3.504, 1.006, 21.904], [9.078, 2.747, 20.09], [2.822, 6.26, 16.273], [1.067, 7.999, 21.861], [1.062, 1.004, 21.855], [9.1, 4.294, 14.17], [6.73, 6.193, 17.858], [7.798, 7.972, 17.628], [10.194, 0.999, 20.38], [4.506, 2.19, 13.004], [1.446, 4.42, 13.914], [5.693, 7.527, 14.047], [8.628, 7.133, 14.496], [8.88, 1.424, 14.514], [3.112, 2.732, 15.924], [8.155, 9.723, 12.784], [5.647, 2.891, 16.214], [8.934, 4.394, 17.394], [9.293, 5.333, 11.237], [7.267, 2.956, 14.715], [6.799, 5.062, 14.423], [3.206, 3.444, 13.723], [7.909, 10.598, 14.298], [9.301, 7.884, 12.62], [8.417, 2.992, 16.644], [5.518, 6.044, 14.593], [0.057, 2.748, 14.001]]}, "run_times": ["melt and quench of 2 cells with the learned potential PET-MAD, 64 runs (162 atoms): 2,107 to 5,176 s each on 4 vCPUs (AMD EPYC, Intel Xeon).", "r²SCAN relaxation, 128 runs (162 atoms): 114 to 849 s each on 16 vCPUs (AMD EPYC, Intel Xeon).", "HSE06 single point, 4 runs (162 atoms): 663 to 802 s each on 16 vCPUs (Intel Xeon)."]}